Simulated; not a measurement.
{"formula": "ScF3", "space_group": "Pm-3m", "property": "relaxed structure and ground state", "method": {"name": "BLYP", "program": "dft", "in_general": "The crystal is relaxed with density functional theory in a plane-wave PAW code, using BLYP, a GGA functional, with spin. DFT starts from a learned potential's guess (PET-MAD or PET-OMat) where that lies near the starting structure, and from the starting structure too where the guess goes far. A few collinear magnetic orders are tried wherever a moment survives, and the relaxation keeps the starting symmetry unless such an order lowers it. All this is at 0 K, for perfectly ordered crystals, without zero-point energy, spin–orbit coupling, a Hubbard U or long-range dispersion forces."}, "structure": {"cell": {"a": 4.088}, "sites": [["Sc", "1a", 0, 0, 0], ["F", "3d", 0.5, 0, 0]], "relaxed_in": "BLYP", "starting_structure": "a measured one from the Crystallography Open Database", "before_relaxation": {"space_group": "Pm-3m", "cell": {"a": 4.012}, "sites": [["Sc", "1a", 0, 0, 0], ["F", "3d", 0.5, 0, 0]]}}, "values": {"volume_Å3_per_atom": 17.07, "density_g_per_cm3": 2.48, "formation_energy_eV_per_atom": -4.123, "band_gap_eV": 6.05, "least_direct_gap_eV": 6.56, "magnetic_order": "none"}, "measured": ["Measured at 300 K: a = 4.012 Å (Hu et al., Journal of the American Chemical Society, 2014; COD 4127282). The relaxed volume is 5.8% larger."], "notes_on_the_results": {"notes": ["Relaxed ScF₃: space group Pm-3m, 4 atoms in the primitive cell, 17.07 Å³ per atom, 2.48 g/cm³", "Neighbours: Sc has 6 F at 2.04 Å [ScF₆ octahedron]. F has 2 Sc at 2.04 Å (180° apart).", "Formation energy: −4.123 eV per atom, from hcp Sc (space group P6_3/mmc) and F₂ molecules.", "Magnetism: no moments survive from a start with parallel spins.", "Band gap (BLYP): 6.05 eV, indirect, from R to Γ. The least direct gap is 6.56 eV, at Γ."]}, "run_times": {"this_calculation": ["BLYP single point, 2 runs (4 atoms): 1 s (128 k-points, spin-polarised) and 1 s (9×9×9 k-mesh) on 4 vCPUs (Intel Xeon).", "BLYP relaxation (4 atoms, 128 k-points, 5 steps): 3 s on 4 vCPUs (Intel Xeon).", "BLYP single point with band energies, 2 runs (4 atoms, 128 k-points): 1 s (bands at 49 k-points) and 1 s (bands at 4 k-points) on 4 vCPUs (Intel Xeon).", "Together these used 28 vCPU-seconds."]}}